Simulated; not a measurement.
{"formula": "Ba7Al4Si9", "space_group": "Fmm2", "property": "electric field gradients and quadrupole couplings", "method": {"name": "r²SCAN", "program": "dft", "known_error": "In our tests on 74 crystals, 83 quadrupole couplings of various elements lay typically 10% from the measured ones, and within 25% four times in five, though small ones can be far off."}, "notes": ["The gradients are for atoms at rest. Vzz is the tensor's principal value of largest size. A coupling is the size of eQVzz/h, for the isotope's tabulated quadrupole moment Q (Stone, IAEA, INDC(NDS)-0833, 2021). A site's number counts its element's sites in the structure's order."], "values": {"sites": {"Ba1": {"Vzz_1e21_V_per_m2": 9.04, "asymmetry": 0.37, "isotope": "137Ba", "quadrupole_coupling_size_MHz": 51.6, "highest_NQR_line_MHz": 26.4}, "Ba2": {"Vzz_1e21_V_per_m2": -3.5, "asymmetry": 0.14, "isotope": "137Ba", "quadrupole_coupling_size_MHz": 20.0, "highest_NQR_line_MHz": 10.0}, "Ba3": {"Vzz_1e21_V_per_m2": -4.04, "asymmetry": 0.34, "isotope": "137Ba", "quadrupole_coupling_size_MHz": 23.0, "highest_NQR_line_MHz": 11.7}, "Al1": {"Vzz_1e21_V_per_m2": 0.84, "asymmetry": 0.79, "Vzz_axis": "along c", "isotope": "27Al", "quadrupole_coupling_size_MHz": 2.99, "highest_NQR_line_MHz": 0.818}, "Al2": {"Vzz_1e21_V_per_m2": 2.19, "asymmetry": 0.63, "Vzz_axis": "along a", "isotope": "27Al", "quadrupole_coupling_size_MHz": 7.76, "highest_NQR_line_MHz": 2.18}, "Si1": {"Vzz_1e21_V_per_m2": 3.51, "asymmetry": 0.05}, "Si2": {"Vzz_1e21_V_per_m2": 3.34, "asymmetry": 0.08}, "Si3": {"Vzz_1e21_V_per_m2": 2.68, "asymmetry": 0.09}, "Si4": {"Vzz_1e21_V_per_m2": 2.56, "asymmetry": 0.43}, "Si5": {"Vzz_1e21_V_per_m2": 3.25, "asymmetry": 0.74}}}, "structure": {"cell": {"a": 10.437, "b": 25.491, "c": 8.472}, "sites": [["Ba", "4a", 0, 0, 0], ["Ba", "8b", 0.25, 0.25, 0.0774], ["Ba", "16e", 0.2248, 0.1015, 0.3308], ["Al", "8c", 0, 0.0631, 0.625], ["Al", "8c", 0, 0.2016, 0.8322], ["Si", "4a", 0, 0, 0.3968], ["Si", "8c", 0, 0.1487, 0.0748], ["Si", "8c", 0, 0.1576, 0.5749], ["Si", "8c", 0, 0.2019, 0.3183], ["Si", "8d", 0.1799, 0, 0.5967]], "relaxed_in": "r²SCAN", "starting_structure": "a guess, made by putting other elements into another crystal's structure, and relaxing or resizing it with learned potentials"}, "ground_state": {"method": "r²SCAN", "program": "dft", "energy_above_hull_meV_per_atom": 2, "magnetic_order": "none"}, "notes_on_the_results": {"notes": ["By Löwdin's projections, Al1's p orbital along the axis of Vzz holds 0.73 electrons, and the two across it 0.69 each on average; Al2's p orbital along the axis of Vzz holds 0.73 electrons, and the two across it 0.70 each on average. These counts move charge from anions to cations, so they compare only between sites with like neighbours, and to about 0.03 electron. In our tests an imbalance of under 0.2 electron followed the gradient poorly.", "At Ba1, Ba2, Ba3, Si1, Si2, Si3, Si4 and Si5, a coarser mesh of k-points may change the gradient by up to a quarter, or by 0.04 × 10²¹ V/m² where it is small."]}, "run_times": {"this_property": ["r²SCAN single point with electric field gradients, 2 runs (20 atoms): 21 s (160 k-points) and 29 s (324 k-points) on 16 vCPUs (AMD EPYC).", "r²SCAN single point (20 atoms, 160 k-points): 24 s on 16 vCPUs (AMD EPYC).", "Together these used 20 vCPU-minutes."]}}